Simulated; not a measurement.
{"series": "On β-ZrF₄(-111), one Zr atom takes one Br after another", "what_changes": "their number", "about": "These values are gathered from the members' own records, and the series may have further members that aren't given here. A pair of members is compared in the methods that have both. The methods disagree on it if two put it in opposite orders, each by more than any stated margin, and it's otherwise too close to tell if one is within that margin. Signs are counted likewise. A percentage is null where the mean size is within the margin. Agreement between methods doesn't show that they're right.", "quantities": [{"quantity": "the energy to take up the last ligand from its acid, in eV", "methods_and_checks": ["A model of a step in thermal atomic layer etching. Materials and reagents are varied systematically, so this pair needn't be a known or workable etch. Each value is the energy of its equation's right side less the left, so a large positive one is a very unfavourable step. What isn't in square brackets is a gas. Each gas is the one written molecule, though some would condense or form dimers, as those of Al and Ga do strongly. Plane-wave PAW DFT, with no zero-point terms. Learned potentials proposed the structures, r²SCAN+rVV10 converged them, and any other method is a single point on those. RPBE has no dispersion term, so can put a state that dispersion binds, as it does a large adsorbed molecule, far too high. This sort missed our check against the temperatures at which chlorosilanes and TiCl₄ begin to etch fluoride powders, which tests only an order. Over 17 cases, the energy of an atom's whole removal from one flat face in r²SCAN+rVV10 put 28 of 38 like pairs (74%) in the measured order, where the mark was 75% and chance gives 50%. Those cases rest on seven slabs, and no other ligand or sort of surface was tested. With two or more ligands on the atom, one search alone can miss a far lower form. "], "members": [{"member": "1", "note": "[surface] + HBr → [Zr with 1 Br] + HF.", "r²SCAN+rVV10": 0.27, "HSE06-D3(BJ)": 0.17, "rev-vdW-DF2": 0.3, "RPBE": 0.37, "ωB97M-V": 0.31}, {"member": "2", "note": "[Zr with 1 Br] + HBr → [Zr with 2 Br] + HF.", "r²SCAN+rVV10": 0.56, "HSE06-D3(BJ)": 0.38, "rev-vdW-DF2": 0.61, "RPBE": 0.86, "ωB97M-V": 0.6}, {"member": "3", "note": "[Zr with 2 Br] + HBr → [Zr with 3 Br] + HF.", "r²SCAN+rVV10": 0.49, "HSE06-D3(BJ)": 0.3, "rev-vdW-DF2": 0.49, "RPBE": 0.67, "ωB97M-V": 0.49}, {"member": "4", "note": "[Zr with 3 Br] + HBr → [Zr with 4 Br] + HF. By a learned potential, the surface with 4 Br on its Zr atom and 4 F fewer is metastable by about 0.5 eV.", "r²SCAN+rVV10": 0.86, "HSE06-D3(BJ)": 0.75, "rev-vdW-DF2": 0.94, "RPBE": 1.41, "ωB97M-V": 0.82}], "agreement": {"margin": 0.03, "all methods but RPBE": {"on_each_member's_sign": {"agree": 4, "disagree": 0}, "on_each_pair's_order": {"agree": 6, "disagree": 0}}, "all methods": {"on_each_member's_sign": {"agree": 4, "disagree": 0}, "on_each_pair's_order": {"agree": 6, "disagree": 0}}, "HSE06-D3(BJ) against r²SCAN+rVV10": {"on_each_member's_sign": {"agree": 4, "disagree": 0}, "on_each_pair's_order": {"agree": 6, "disagree": 0}, "mean_difference": -0.145, "mean_absolute_difference_as_percent_of_the_mean_size": 26.6, "mean_absolute_difference_in_changes_between_members_as_percent_of_their_mean_size": 18.5}, "rev-vdW-DF2 against r²SCAN+rVV10": {"on_each_member's_sign": {"agree": 4, "disagree": 0}, "on_each_pair's_order": {"agree": 6, "disagree": 0}, "mean_difference": 0.04, "mean_absolute_difference_as_percent_of_the_mean_size": 7.3, "mean_absolute_difference_in_changes_between_members_as_percent_of_their_mean_size": 14.1}, "ωB97M-V against r²SCAN+rVV10": {"on_each_member's_sign": {"agree": 4, "disagree": 0}, "on_each_pair's_order": {"agree": 6, "disagree": 0}, "mean_difference": 0.01, "mean_absolute_difference_as_percent_of_the_mean_size": 5.5, "mean_absolute_difference_in_changes_between_members_as_percent_of_their_mean_size": 15.2}, "RPBE against r²SCAN+rVV10": {"on_each_member's_sign": {"agree": 4, "disagree": 0}, "on_each_pair's_order": {"agree": 6, "disagree": 0}, "mean_difference": 0.282, "mean_absolute_difference_as_percent_of_the_mean_size": 51.8, "mean_absolute_difference_in_changes_between_members_as_percent_of_their_mean_size": 79.9}}}, {"quantity": "the energy for the atom to leave with its ligands, in eV", "methods_and_checks": ["A model of a step in thermal atomic layer etching. Materials and reagents are varied systematically, so this pair needn't be a known or workable etch. Each value is the energy of its equation's right side less the left, so a large positive one is a very unfavourable step. What isn't in square brackets is a gas. Each gas is the one written molecule, though some would condense or form dimers, as those of Al and Ga do strongly. Plane-wave PAW DFT, with no zero-point terms. Learned potentials proposed the structures, r²SCAN+rVV10 converged them, and any other method is a single point on those. RPBE has no dispersion term, so can put a state that dispersion binds, as it does a large adsorbed molecule, far too high. This sort missed our check against the temperatures at which chlorosilanes and TiCl₄ begin to etch fluoride powders, which tests only an order. Over 17 cases, the energy of an atom's whole removal from one flat face in r²SCAN+rVV10 put 28 of 38 like pairs (74%) in the measured order, where the mark was 75% and chance gives 50%. Those cases rest on seven slabs, and no other ligand or sort of surface was tested. With two or more ligands on the atom, one search alone can miss a far lower form. "], "members": [{"member": "1", "note": "[Zr with 1 Br] → [vacancy] + ZrF₃Br.", "r²SCAN+rVV10": 2.66, "HSE06-D3(BJ)": 2.37, "rev-vdW-DF2": 1.96, "RPBE": 0.38, "ωB97M-V": 2.65}, {"member": "2", "note": "[Zr with 2 Br] → [vacancy] + ZrF₂Br₂.", "r²SCAN+rVV10": 2.27, "HSE06-D3(BJ)": 2.11, "rev-vdW-DF2": 1.57, "RPBE": -0.24, "ωB97M-V": 2.26}, {"member": "3", "note": "[Zr with 3 Br] → [vacancy] + ZrFBr₃.", "r²SCAN+rVV10": 1.96, "HSE06-D3(BJ)": 1.9, "rev-vdW-DF2": 1.29, "RPBE": -0.67, "ωB97M-V": 1.98}, {"member": "4", "note": "[Zr with 4 Br] → [vacancy] + ZrBr₄. By a learned potential, the surface with 4 Br on its Zr atom and 4 F fewer is metastable by about 0.5 eV.", "r²SCAN+rVV10": 1.26, "HSE06-D3(BJ)": 1.23, "rev-vdW-DF2": 0.53, "RPBE": -1.85, "ωB97M-V": 1.37}], "agreement": {"margin": 0.03, "all methods but RPBE": {"on_each_member's_sign": {"agree": 4, "disagree": 0}, "on_each_pair's_order": {"agree": 6, "disagree": 0}}, "all methods": {"on_each_member's_sign": {"agree": 1, "disagree": 3}, "on_each_pair's_order": {"agree": 6, "disagree": 0}}, "HSE06-D3(BJ) against r²SCAN+rVV10": {"on_each_member's_sign": {"agree": 4, "disagree": 0}, "on_each_pair's_order": {"agree": 6, "disagree": 0}, "mean_difference": -0.135, "mean_absolute_difference_as_percent_of_the_mean_size": 6.6, "mean_absolute_difference_in_changes_between_members_as_percent_of_their_mean_size": 19.5}, "rev-vdW-DF2 against r²SCAN+rVV10": {"on_each_member's_sign": {"agree": 4, "disagree": 0}, "on_each_pair's_order": {"agree": 6, "disagree": 0}, "mean_difference": -0.7, "mean_absolute_difference_as_percent_of_the_mean_size": 34.4, "mean_absolute_difference_in_changes_between_members_as_percent_of_their_mean_size": 4.0}, "ωB97M-V against r²SCAN+rVV10": {"on_each_member's_sign": {"agree": 4, "disagree": 0}, "on_each_pair's_order": {"agree": 6, "disagree": 0}, "mean_difference": 0.0275, "mean_absolute_difference_as_percent_of_the_mean_size": 1.8, "mean_absolute_difference_in_changes_between_members_as_percent_of_their_mean_size": 8.6}, "RPBE against r²SCAN+rVV10": {"on_each_member's_sign": {"agree": 1, "disagree": 3}, "on_each_pair's_order": {"agree": 6, "disagree": 0}, "mean_difference": -2.63, "mean_absolute_difference_as_percent_of_the_mean_size": 129.2, "mean_absolute_difference_in_changes_between_members_as_percent_of_their_mean_size": 57.9}}}, {"quantity": "the energy of the whole removal from this site, in eV", "methods_and_checks": ["A model of a step in thermal atomic layer etching. Materials and reagents are varied systematically, so this pair needn't be a known or workable etch. Each value is the energy of its equation's right side less the left, so a large positive one is a very unfavourable step. What isn't in square brackets is a gas. Each gas is the one written molecule, though some would condense or form dimers, as those of Al and Ga do strongly. Plane-wave PAW DFT, with no zero-point terms. Learned potentials proposed the structures, r²SCAN+rVV10 converged them, and any other method is a single point on those. RPBE has no dispersion term, so can put a state that dispersion binds, as it does a large adsorbed molecule, far too high. This sort missed our check against the temperatures at which chlorosilanes and TiCl₄ begin to etch fluoride powders, which tests only an order. Over 17 cases, the energy of an atom's whole removal from one flat face in r²SCAN+rVV10 put 28 of 38 like pairs (74%) in the measured order, where the mark was 75% and chance gives 50%. Those cases rest on seven slabs, and no other ligand or sort of surface was tested. With two or more ligands on the atom, one search alone can miss a far lower form. "], "members": [{"member": "1", "note": "[surface] + HBr → [vacancy] + ZrF₃Br + HF.", "r²SCAN+rVV10": 2.92, "HSE06-D3(BJ)": 2.54, "rev-vdW-DF2": 2.25, "RPBE": 0.75, "ωB97M-V": 2.95}, {"member": "2", "note": "[surface] + 2 HBr → [vacancy] + ZrF₂Br₂ + 2 HF.", "r²SCAN+rVV10": 3.1, "HSE06-D3(BJ)": 2.66, "rev-vdW-DF2": 2.48, "RPBE": 0.99, "ωB97M-V": 3.17}, {"member": "3", "note": "[surface] + 3 HBr → [vacancy] + ZrFBr₃ + 3 HF.", "r²SCAN+rVV10": 3.27, "HSE06-D3(BJ)": 2.75, "rev-vdW-DF2": 2.68, "RPBE": 1.23, "ωB97M-V": 3.38}, {"member": "4", "note": "[surface] + 4 HBr → [vacancy] + ZrBr₄ + 4 HF.", "r²SCAN+rVV10": 3.44, "HSE06-D3(BJ)": 2.82, "rev-vdW-DF2": 2.87, "RPBE": 1.46, "ωB97M-V": 3.59}], "agreement": {"margin": 0.03, "all methods but RPBE": {"on_each_member's_sign": {"agree": 4, "disagree": 0}, "on_each_pair's_order": {"agree": 6, "disagree": 0}}, "all methods": {"on_each_member's_sign": {"agree": 4, "disagree": 0}, "on_each_pair's_order": {"agree": 6, "disagree": 0}}, "HSE06-D3(BJ) against r²SCAN+rVV10": {"on_each_member's_sign": {"agree": 4, "disagree": 0}, "on_each_pair's_order": {"agree": 6, "disagree": 0}, "mean_difference": -0.49, "mean_absolute_difference_as_percent_of_the_mean_size": 15.4, "mean_absolute_difference_in_changes_between_members_as_percent_of_their_mean_size": 46.2}, "rev-vdW-DF2 against r²SCAN+rVV10": {"on_each_member's_sign": {"agree": 4, "disagree": 0}, "on_each_pair's_order": {"agree": 6, "disagree": 0}, "mean_difference": -0.612, "mean_absolute_difference_as_percent_of_the_mean_size": 19.2, "mean_absolute_difference_in_changes_between_members_as_percent_of_their_mean_size": 19.1}, "ωB97M-V against r²SCAN+rVV10": {"on_each_member's_sign": {"agree": 4, "disagree": 0}, "on_each_pair's_order": {"agree": 6, "disagree": 0}, "mean_difference": 0.09, "mean_absolute_difference_as_percent_of_the_mean_size": 2.8, "mean_absolute_difference_in_changes_between_members_as_percent_of_their_mean_size": 23.1}, "RPBE against r²SCAN+rVV10": {"on_each_member's_sign": {"agree": 4, "disagree": 0}, "on_each_pair's_order": {"agree": 6, "disagree": 0}, "mean_difference": -2.08, "mean_absolute_difference_as_percent_of_the_mean_size": 65.2, "mean_absolute_difference_in_changes_between_members_as_percent_of_their_mean_size": 37.0}}}, {"quantity": "the energy of the whole removal from the bulk crystal, in eV", "methods_and_checks": ["A model of a step in thermal atomic layer etching. Materials and reagents are varied systematically, so this pair needn't be a known or workable etch. Each value is the energy of its equation's right side less the left, so a large positive one is a very unfavourable step. What isn't in square brackets is a gas. Each gas is the one written molecule, though some would condense or form dimers, as those of Al and Ga do strongly. Plane-wave PAW DFT, with no zero-point terms. Learned potentials proposed the structures, r²SCAN+rVV10 converged them, and any other method is a single point on those. RPBE has no dispersion term, so can put a state that dispersion binds, as it does a large adsorbed molecule, far too high. This sort missed our check against the temperatures at which chlorosilanes and TiCl₄ begin to etch fluoride powders, which tests only an order. Over 17 cases, the energy of an atom's whole removal from one flat face in r²SCAN+rVV10 put 28 of 38 like pairs (74%) in the measured order, where the mark was 75% and chance gives 50%. Those cases rest on seven slabs, and no other ligand or sort of surface was tested. With two or more ligands on the atom, one search alone can miss a far lower form. "], "members": [{"member": "1", "note": "[Zr's share of the crystal] + HBr → ZrF₃Br + HF.", "r²SCAN+rVV10": 2.77, "HSE06-D3(BJ)": 2.41, "rev-vdW-DF2": 2.12, "RPBE": 0.61, "ωB97M-V": 2.83}, {"member": "2", "note": "[Zr's share of the crystal] + 2 HBr → ZrF₂Br₂ + 2 HF.", "r²SCAN+rVV10": 2.95, "HSE06-D3(BJ)": 2.52, "rev-vdW-DF2": 2.34, "RPBE": 0.84, "ωB97M-V": 3.05}, {"member": "3", "note": "[Zr's share of the crystal] + 3 HBr → ZrFBr₃ + 3 HF.", "r²SCAN+rVV10": 3.12, "HSE06-D3(BJ)": 2.62, "rev-vdW-DF2": 2.55, "RPBE": 1.08, "ωB97M-V": 3.26}, {"member": "4", "note": "[Zr's share of the crystal] + 4 HBr → ZrBr₄ + 4 HF.", "r²SCAN+rVV10": 3.28, "HSE06-D3(BJ)": 2.69, "rev-vdW-DF2": 2.74, "RPBE": 1.31, "ωB97M-V": 3.47}], "agreement": {"margin": 0.03, "all methods but RPBE": {"on_each_member's_sign": {"agree": 4, "disagree": 0}, "on_each_pair's_order": {"agree": 6, "disagree": 0}}, "all methods": {"on_each_member's_sign": {"agree": 4, "disagree": 0}, "on_each_pair's_order": {"agree": 6, "disagree": 0}}, "HSE06-D3(BJ) against r²SCAN+rVV10": {"on_each_member's_sign": {"agree": 4, "disagree": 0}, "on_each_pair's_order": {"agree": 6, "disagree": 0}, "mean_difference": -0.47, "mean_absolute_difference_as_percent_of_the_mean_size": 15.5, "mean_absolute_difference_in_changes_between_members_as_percent_of_their_mean_size": 44.7}, "rev-vdW-DF2 against r²SCAN+rVV10": {"on_each_member's_sign": {"agree": 4, "disagree": 0}, "on_each_pair's_order": {"agree": 6, "disagree": 0}, "mean_difference": -0.593, "mean_absolute_difference_as_percent_of_the_mean_size": 19.6, "mean_absolute_difference_in_changes_between_members_as_percent_of_their_mean_size": 21.8}, "ωB97M-V against r²SCAN+rVV10": {"on_each_member's_sign": {"agree": 4, "disagree": 0}, "on_each_pair's_order": {"agree": 6, "disagree": 0}, "mean_difference": 0.122, "mean_absolute_difference_as_percent_of_the_mean_size": 4.0, "mean_absolute_difference_in_changes_between_members_as_percent_of_their_mean_size": 25.3}, "RPBE against r²SCAN+rVV10": {"on_each_member's_sign": {"agree": 4, "disagree": 0}, "on_each_pair's_order": {"agree": 6, "disagree": 0}, "mean_difference": -2.07, "mean_absolute_difference_as_percent_of_the_mean_size": 68.3, "mean_absolute_difference_in_changes_between_members_as_percent_of_their_mean_size": 37.6}}}, {"quantity": "the energy to take up the last ligand from another reagent, in eV", "methods_and_checks": ["A model of a step in thermal atomic layer etching. Materials and reagents are varied systematically, so this pair needn't be a known or workable etch. Each value is the energy of its equation's right side less the left, so a large positive one is a very unfavourable step. What isn't in square brackets is a gas. Each gas is the one written molecule, though some would condense or form dimers, as those of Al and Ga do strongly. Plane-wave PAW DFT, with no zero-point terms. Learned potentials proposed the structures, r²SCAN+rVV10 converged them, and any other method is a single point on those. RPBE has no dispersion term, so can put a state that dispersion binds, as it does a large adsorbed molecule, far too high. This sort missed our check against the temperatures at which chlorosilanes and TiCl₄ begin to etch fluoride powders, which tests only an order. Over 17 cases, the energy of an atom's whole removal from one flat face in r²SCAN+rVV10 put 28 of 38 like pairs (74%) in the measured order, where the mark was 75% and chance gives 50%. Those cases rest on seven slabs, and no other ligand or sort of surface was tested. With two or more ligands on the atom, one search alone can miss a far lower form. "], "members": [{"member": "1", "note": "[surface] + SiBr₄ → [Zr with 1 Br] + SiFBr₃.", "r²SCAN+rVV10": -0.28, "HSE06-D3(BJ)": -0.24, "rev-vdW-DF2": -0.18, "RPBE": -0.08, "ωB97M-V": -0.23}, {"member": "2", "note": "[Zr with 1 Br] + SiBr₄ → [Zr with 2 Br] + SiFBr₃.", "r²SCAN+rVV10": 0.02, "HSE06-D3(BJ)": -0.03, "rev-vdW-DF2": 0.13, "RPBE": 0.4, "ωB97M-V": 0.07}, {"member": "3", "note": "[Zr with 2 Br] + SiBr₄ → [Zr with 3 Br] + SiFBr₃.", "r²SCAN+rVV10": -0.06, "HSE06-D3(BJ)": -0.1, "rev-vdW-DF2": 0.01, "RPBE": 0.21, "ωB97M-V": -0.05}, {"member": "4", "note": "[Zr with 3 Br] + SiBr₄ → [Zr with 4 Br] + SiFBr₃. By a learned potential, the surface with 4 Br on its Zr atom and 4 F fewer is metastable by about 0.5 eV.", "r²SCAN+rVV10": 0.31, "HSE06-D3(BJ)": 0.34, "rev-vdW-DF2": 0.46, "RPBE": 0.96, "ωB97M-V": 0.29}], "agreement": {"margin": 0.03, "all methods but RPBE": {"on_each_member's_sign": {"agree": 2, "disagree": 0, "too_close_to_tell": 2}, "on_each_pair's_order": {"agree": 6, "disagree": 0}}, "all methods": {"on_each_member's_sign": {"agree": 2, "disagree": 1, "too_close_to_tell": 1}, "on_each_pair's_order": {"agree": 6, "disagree": 0}}, "HSE06-D3(BJ) against r²SCAN+rVV10": {"on_each_member's_sign": {"agree": 3, "disagree": 0, "too_close_to_tell": 1}, "on_each_pair's_order": {"agree": 6, "disagree": 0}, "mean_difference": -0.005, "mean_absolute_difference_as_percent_of_the_mean_size": 23.9, "mean_absolute_difference_in_changes_between_members_as_percent_of_their_mean_size": 18.4}, "rev-vdW-DF2 against r²SCAN+rVV10": {"on_each_member's_sign": {"agree": 2, "disagree": 0, "too_close_to_tell": 2}, "on_each_pair's_order": {"agree": 6, "disagree": 0}, "mean_difference": 0.108, "mean_absolute_difference_as_percent_of_the_mean_size": 64.2, "mean_absolute_difference_in_changes_between_members_as_percent_of_their_mean_size": 13.5}, "ωB97M-V against r²SCAN+rVV10": {"on_each_member's_sign": {"agree": 3, "disagree": 0, "too_close_to_tell": 1}, "on_each_pair's_order": {"agree": 6, "disagree": 0}, "mean_difference": 0.0225, "mean_absolute_difference_as_percent_of_the_mean_size": 19.4, "mean_absolute_difference_in_changes_between_members_as_percent_of_their_mean_size": 13.5}, "RPBE against r²SCAN+rVV10": {"on_each_member's_sign": {"agree": 2, "disagree": 1, "too_close_to_tell": 1}, "on_each_pair's_order": {"agree": 6, "disagree": 0}, "mean_difference": 0.375, "mean_absolute_difference_as_percent_of_the_mean_size": 223.9, "mean_absolute_difference_in_changes_between_members_as_percent_of_their_mean_size": 78.9}}}, {"quantity": "the energy of the whole removal from this site by that reagent, in eV", "methods_and_checks": ["A model of a step in thermal atomic layer etching. Materials and reagents are varied systematically, so this pair needn't be a known or workable etch. Each value is the energy of its equation's right side less the left, so a large positive one is a very unfavourable step. What isn't in square brackets is a gas. Each gas is the one written molecule, though some would condense or form dimers, as those of Al and Ga do strongly. Plane-wave PAW DFT, with no zero-point terms. Learned potentials proposed the structures, r²SCAN+rVV10 converged them, and any other method is a single point on those. RPBE has no dispersion term, so can put a state that dispersion binds, as it does a large adsorbed molecule, far too high. This sort missed our check against the temperatures at which chlorosilanes and TiCl₄ begin to etch fluoride powders, which tests only an order. Over 17 cases, the energy of an atom's whole removal from one flat face in r²SCAN+rVV10 put 28 of 38 like pairs (74%) in the measured order, where the mark was 75% and chance gives 50%. Those cases rest on seven slabs, and no other ligand or sort of surface was tested. With two or more ligands on the atom, one search alone can miss a far lower form. "], "members": [{"member": "1", "note": "[surface] + SiBr₄ → [vacancy] + ZrF₃Br + SiFBr₃.", "r²SCAN+rVV10": 2.37, "HSE06-D3(BJ)": 2.14, "rev-vdW-DF2": 1.77, "RPBE": 0.3, "ωB97M-V": 2.42}, {"member": "2", "note": "[surface] + 2 SiBr₄ → [vacancy] + ZrF₂Br₂ + 2 SiFBr₃.", "r²SCAN+rVV10": 2.0, "HSE06-D3(BJ)": 1.85, "rev-vdW-DF2": 1.52, "RPBE": 0.08, "ωB97M-V": 2.1}, {"member": "3", "note": "[surface] + 3 SiBr₄ → [vacancy] + ZrFBr₃ + 3 SiFBr₃.", "r²SCAN+rVV10": 1.63, "HSE06-D3(BJ)": 1.54, "rev-vdW-DF2": 1.24, "RPBE": -0.14, "ωB97M-V": 1.78}, {"member": "4", "note": "[surface] + 4 SiBr₄ → [vacancy] + ZrBr₄ + 4 SiFBr₃.", "r²SCAN+rVV10": 1.24, "HSE06-D3(BJ)": 1.21, "rev-vdW-DF2": 0.95, "RPBE": -0.37, "ωB97M-V": 1.45}], "agreement": {"margin": 0.03, "all methods but RPBE": {"on_each_member's_sign": {"agree": 4, "disagree": 0}, "on_each_pair's_order": {"agree": 6, "disagree": 0}}, "all methods": {"on_each_member's_sign": {"agree": 2, "disagree": 2}, "on_each_pair's_order": {"agree": 6, "disagree": 0}}, "HSE06-D3(BJ) against r²SCAN+rVV10": {"on_each_member's_sign": {"agree": 4, "disagree": 0}, "on_each_pair's_order": {"agree": 6, "disagree": 0}, "mean_difference": -0.125, "mean_absolute_difference_as_percent_of_the_mean_size": 6.9, "mean_absolute_difference_in_changes_between_members_as_percent_of_their_mean_size": 17.6}, "rev-vdW-DF2 against r²SCAN+rVV10": {"on_each_member's_sign": {"agree": 4, "disagree": 0}, "on_each_pair's_order": {"agree": 6, "disagree": 0}, "mean_difference": -0.44, "mean_absolute_difference_as_percent_of_the_mean_size": 24.3, "mean_absolute_difference_in_changes_between_members_as_percent_of_their_mean_size": 27.1}, "ωB97M-V against r²SCAN+rVV10": {"on_each_member's_sign": {"agree": 4, "disagree": 0}, "on_each_pair's_order": {"agree": 6, "disagree": 0}, "mean_difference": 0.128, "mean_absolute_difference_as_percent_of_the_mean_size": 7.0, "mean_absolute_difference_in_changes_between_members_as_percent_of_their_mean_size": 14.1}, "RPBE against r²SCAN+rVV10": {"on_each_member's_sign": {"agree": 2, "disagree": 2}, "on_each_pair's_order": {"agree": 6, "disagree": 0}, "mean_difference": -1.84, "mean_absolute_difference_as_percent_of_the_mean_size": 101.8, "mean_absolute_difference_in_changes_between_members_as_percent_of_their_mean_size": 40.7}}}]}